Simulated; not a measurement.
{"formula": "HfS2", "space_group": "P-3m1", "property": "self-trapping of a carrier as a small polaron", "of": {"carrier": "hole"}, "method": {"name": "r²SCAN+rVV10 supercell at one k-point, searched from several distortions in PBEsol, with the carrier's self-interaction avoided by taking its energy from an orbital of the distorted, neutral cell and its forces from a run with a twentieth of it", "program": "VASP 6.6.1, with our DFT code for the permittivities", "known_error": "In 34 cases in oxides and halides, of which only three were free holes, it agreed with measurement on whether a carrier traps itself."}, "notes": ["A starting distortion around a single atom was calculated for S, and for no other element.", "The values leave out spin–orbit coupling.", "The remaining notes are on the crystal's structure and ground state.", "A crystal with this formula and space group has been made, but this one began from another, predicted structure, and needn't have the same arrangement of atoms.", "The gap in r²SCAN+rVV10 is typically 20 to 30% too narrow, by our tests."], "caution": "The crystal's structure or ground state is in some doubt; see the notes after the results.", "values": {"trapping_energy_eV": 0.0}, "structure": {"cell": {"a": 3.63, "c": 5.88}, "sites": [["Hf", "1a", 0, 0, 0], ["S", "2d", "1/3", "2/3", 0.2446]], "relaxed_in": "r²SCAN+rVV10", "starting_structure": "a guess, made by putting other elements into another crystal's structure, and relaxing or resizing it with learned potentials"}, "ground_state": {"method": "r²SCAN+rVV10", "program": "our DFT code", "energy_above_hull_meV_per_atom": 0, "magnetic_order": "none"}, "notes_on_the_results": {"notes": ["The supercell has 54 atoms, and its images lie 10.9 Å apart. In that cell, at one mean-value k-point, away from Γ, VASP relaxed three starting distortions with PBEsol, in which none bound the hole, and then the likeliest of them with r²SCAN+rVV10. In r²SCAN+rVV10, at that k-point, the undistorted cell's highest filled orbital is 95% on S and 5% on Hf, counting only what lies within spheres about the atoms.", "No self-trapped hole was found. From the likeliest starting structure it spread too far to count as localised in both functionals, even when the forces that it exerts on the atoms were artificially increased. So the trapping energy is given as 0. A large polaron, wider than the cell, isn't ruled out.", "The remaining notes are on the crystal's structure and ground state.", "The crystal's relaxation began in space group P-3m1 with 9 atoms in the primitive cell, and ended within 0.03 Å of a smaller cell in that group.", "Only estimates put some other structures of this formula higher, so one may still be lower. They rest on stored DFT results in our DFT code's r²SCAN, shifted by a fit to the scale of our DFT code's r²SCAN+rVV10. Only the shift depends on structures that a learned potential relaxed."]}, "run_times": {"this_property": ["Our DFT code, r²SCAN single point, 2 runs (3 atoms): 4 s (196 k-points) and 5 s (700 k-points) on 4 vCPUs (AMD EPYC).", "Our DFT code, r²SCAN single point with band energies, 2 runs (3 atoms, 196 k-points): 6 s (bands at 119 k-points) and 6 s (bands at 61 k-points) on 4 vCPUs (AMD EPYC).", "Our DFT code, r²SCAN DFPT Γ-point phonons, permittivity and Born charges with their ground state (3 atoms, 288 k-points, further k-points of its own for the field's response): 27 s on 4 vCPUs (AMD EPYC).", "pydefect, finite-size charge corrections, 3 runs: 3 s each on 4 vCPUs (AMD EPYC), summing to 9 s."]}}